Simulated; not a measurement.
{"formula": "FrRu(SO4)2", "space_group": "C2/m", "property": "relaxed structure and formation energy", "method": {"name": "r²SCAN", "program": "dft", "known_error": "On oxides and halides in our tests, it missed measured formation enthalpies by 0.07 eV per atom and volumes by 1% on average."}, "notes": ["A learned potential took the relaxation's first steps, and DFT finished it. No distortion of lower symmetry was looked for, except any that an order of spins or orbitals brings, so the crystal may be unstable against one.", "The values with spin–orbit coupling rest on a further run, with no atom moved and the spins started along c. All the others leave it out.", "The hull is built from a list of measured and predicted phases of these elements, in the same method. Most of those were relaxed by a learned potential and then loosely by DFT, which in a few left the potential's cell as it was.", "A label such as O1 counts that element's sites, in the structure's order.", "Our list of phases has no other structure of this formula, so none was compared.", "Nearly all the compounds of Fr from which the hull is built are copies of like elements' compounds, so a missing competing phase is likelier than usual.", "Francium has no stable isotope, so this crystal is radioactive.", "Its gap is called direct or indirect in the zone of the magnetic cell, which is twice as large as the crystal's primitive cell and folds its bands.", "The magnetic orders were compared without spin–orbit coupling, which is strong on Ru, and can change which is lowest.", "r²SCAN can choose the wrong magnetic order, or give one to a crystal that really has none."], "caution": "Some of these results are doubtful; see the notes after them.", "structure": {"cell": {"a": 8.191, "b": 5.226, "c": 8.845, "beta": 96.39}, "sites": [["Fr", "2a", 0, 0, 0], ["Ru", "2c", 0, 0, 0.5], ["S", "4i", 0.3802, 0, 0.6738], ["O", "4i", 0.2535, 0, 0.5427], ["O", "4i", 0.3208, 0, 0.8221], ["O", "8j", 0.0098, 0.2699, 0.3359]], "relaxed_in": "r²SCAN", "before_relaxation": {"source": "a guess, made by putting other elements into another crystal's structure, with its cell estimated from like compounds, by learned potentials and a fit to DFT's volumes", "space_group": "C2/m", "cell": {"a": 8.302, "b": 5.288, "c": 8.632, "beta": 96.61}, "sites": [["Fr", "2a", 0, 0, 0], ["Ru", "2c", 0, 0, 0.5], ["S", "4i", 0.376, 0, 0.6791], ["O", "4i", 0.2492, 0, 0.5429], ["O", "4i", 0.3163, 0, 0.8312], ["O", "8j", 0.0171, 0.2702, 0.3318]]}}, "values": {"formation_energy_eV_per_atom": -1.487, "energy_above_hull_meV_per_atom": 0, "band_gap_eV": 0.76, "gap_is_direct": true, "least_direct_gap_eV": 0.76, "density_g_per_cm3": 4.56, "volume_Å3_per_atom": 15.68, "magnetic_order": "antiferromagnetic", "kind_of_order_is_decided_in_this_method": true, "net_moment_μB_per_formula_unit": 0.0, "formation_energy_with_spin_orbit_eV_per_atom": -1.488, "band_gap_with_spin_orbit_eV": 0.75, "dimensions_of_bonding": 3, "is_polar": false, "nearest_neighbours_Å": {"S–O": 1.45, "Ru–O": 2.03, "Fr–O": 3.21}, "neighbours": {"Fr": "10 O (2 at 3.21, 4 at 3.28 and 4 at 3.31 Å)", "Ru": "6 O (4 at 2.03 and 2 at 2.07 Å) [RuO₆ octahedron]", "S": "4 O (1 at 1.45, 1 at 1.47 and 2 at 1.51 Å)", "O1": "1 S at 1.47 Å and 1 Ru at 2.07 Å (S–O–Ru 139°)", "O2": "1 S at 1.45 Å and 3 Fr (1 at 3.21 and 2 at 3.31 Å)", "O3": "1 S at 1.51 Å, 1 Ru at 2.03 Å (S–O–Ru 132°) and 1 Fr at 3.28 Å"}, "lowest_mixture_of_other_formulas": [{"formula": "RuO(SO4)", "space_group": "C2/c", "share_of_atoms": 0.51, "formation_energy_eV_per_atom": -1.216, "structure_is_from": "our own calculations"}, {"formula": "Fr2S2O7", "space_group": "P-1", "share_of_atoms": 0.458, "formation_energy_eV_per_atom": -1.777, "structure_is_by_analogy": true}, {"formula": "RuO2", "space_group": "P4_2/mnm", "share_of_atoms": 0.016, "formation_energy_eV_per_atom": -1.193, "structure_is_from": "the Materials Project"}, {"formula": "RuS2", "space_group": "Pa-3", "share_of_atoms": 0.016, "formation_energy_eV_per_atom": -0.703, "structure_is_from": "the Materials Project"}], "energy_above_that_mixture_meV_per_atom": -23}, "notes_on_the_results": {"notes": ["Through its 6 O, Ru shares corners with 6 S. Through its 4 O, S shares corners with 3 Ru. That count leaves out Fr.", "The formation energy is relative to bcc Fr (a calculated form, as the solid has never been made), hcp Ru, orthorhombic S₈ and O₂ molecules.", "The relaxed crystal is itself among the listed phases, one built by analogy with a form of CsRuS₂O₈.", "Without a U, the gap in r²SCAN of a compound with moments on an open d shell can be several times too narrow."]}, "run_times": {"relaxation_and_ground_state": ["The learned potential PET-MAD, first guess at the structure, which DFT may not use (12 atoms): 12 s on 4 vCPUs (Intel Xeon).", "r²SCAN single point, 6 runs (12 atoms): from 7 s (64 k-points, light settings) to 54 s (64 k-points, spin-polarised, light settings) on 4 vCPUs, summing to 3.0 min.", "r²SCAN single point, 8 runs (spin-polarised): from 9 s (24 atoms, 32 k-points, light settings) to 2.4 min (24 atoms, 128 k-points) on 16 vCPUs, summing to 3.9 min.", "r²SCAN relaxation, 2 runs (spin-polarised): 72 s (12 atoms, 108 k-points, 9 steps) and 2.4 min (24 atoms, 54 k-points, 5 steps) on 16 vCPUs.", "r²SCAN single point with band energies, 4 runs (24 atoms, spin-polarised): from 50 s (45 k-points, bands at 12 k-points) to 1.8 min (128 k-points, bands at 199 k-points) on 16 vCPUs (AMD EPYC), summing to 5.5 min.", "r²SCAN+SOC single point with band energies (24 atoms, 45 k-points, bands at 12 k-points): 3.1 min on 16 vCPUs (AMD EPYC).", "Together these used 4.5 vCPU-hours."]}}